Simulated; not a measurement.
{"formula": "Nb5VW2", "space_group": "I4/mmm", "property": "relaxed structure and formation energy", "method": {"name": "r²SCAN", "program": "dft", "known_error": "On magnetic metals in our tests, it missed measured formation enthalpies by 0.08 eV per atom and volumes by 2% on average. Its competing phases and elements may have used any of our builds. Put on one zero, their energies agreed within 0.13 meV per atom in nine of ten, but about one magnetic run in fifty ended in another state."}, "notes": ["A learned potential took the relaxation's first steps, and DFT finished it. No distortion of lower symmetry was looked for, except any that an order of spins or orbitals brings, so the crystal may be unstable against one.", "The values with spin–orbit coupling rest on a further run, with no atom moved and the spins started along c. All the others leave it out.", "The hull is built from a list of measured and predicted phases of these elements, in the same method. Most of those were relaxed by a learned potential and then loosely by DFT, which in a few left the potential's cell as it was.", "In our tests the cohesive energies of 22 transition metals missed by 0.4 eV per atom on average, and a compound carries its elements' errors in proportion.", "The states at the Fermi level are averaged over about 0.1 eV.", "A label such as Nb1 counts that element's sites, in the structure's order.", "The formation energy is relative to bcc Nb, bcc V and bcc W.", "Our list of phases has no other structure of this formula, so none was compared.", "A non-collinear magnetic order, of which none was calculated, may be lower.", "r²SCAN can give a metal moments that are too large, or that the real one lacks, and can choose the wrong order."], "caution": "Some of these results are doubtful; see the notes after them.", "values": {"formation_energy_eV_per_atom": 0.007, "energy_above_hull_meV_per_atom": 54, "cohesive_energy_eV_per_atom": 6.59, "band_gap_eV": 0.0, "states_at_fermi_level_per_eV_per_atom": 1.05, "unenhanced_sommerfeld_coefficient_mJ_per_K2_per_mol_of_atoms": 2.48, "density_g_per_cm3": 10.8, "volume_Å3_per_atom": 16.97, "magnetic_order": "antiferromagnetic", "kind_of_order_is_decided_in_this_method": true, "net_moment_μB_per_formula_unit": 0.0, "formation_energy_with_spin_orbit_eV_per_atom": 0.015, "band_gap_with_spin_orbit_eV": 0.0, "states_at_fermi_level_with_spin_orbit_per_eV_per_atom": 1.04, "dimensions_of_bonding": 3, "is_polar": false, "nearest_neighbours_Å": {"Nb–W": 2.78, "Nb–Nb": 2.82, "Nb–V": 2.82}, "neighbours": {"Nb1": "8 Nb at 2.82 Å, 4 V at 3.24 Å and 2 W at 3.25 Å", "Nb2": "4 W (2 at 2.78 and 2 at 2.80 Å), 8 Nb (2 at 2.82 and 6 at 3.19 to 3.29 Å) and 2 V at 2.82 Å", "V": "12 Nb (8 at 2.82 and 4 at 3.24 Å) and 2 W at 3.23 Å", "W": "9 Nb (4 at 2.78, 4 at 2.80 and 1 at 3.25 Å), 1 V at 3.23 Å and 4 W at 3.24 Å"}, "lowest_mixture_of_other_formulas": [{"formula": "NbW", "space_group": "Fd-3m", "share_of_atoms": 0.417, "formation_energy_eV_per_atom": -0.058, "structure_is_from": "OQMD"}, {"formula": "Nb", "share_of_atoms": 0.333}, {"formula": "Nb2V3W", "space_group": "R-3m", "share_of_atoms": 0.25, "formation_energy_eV_per_atom": -0.089, "structure_is_from": "Alexandria"}], "energy_above_that_mixture_meV_per_atom": 54}, "structure": {"cell": {"a": 4.578, "c": 12.957}, "sites": [["Nb", "2a", 0, 0, 0], ["Nb", "8g", 0, 0.5, 0.1269], ["V", "2b", 0, 0, 0.5], ["W", "4e", 0, 0, 0.251]], "relaxed_in": "r²SCAN", "before_relaxation": {"source": "a calculated one from the Alexandria database", "space_group": "I4/mmm", "cell": {"a": 4.583, "c": 13.064}, "sites": [["Nb", "2a", 0, 0, 0], ["Nb", "8g", 0, 0.5, 0.1262], ["V", "2b", 0, 0, 0.5], ["W", "4e", 0, 0, 0.2512]]}}, "notes_on_the_results": {"notes": ["In its magnetic order, a distortion strains the crystal by up to 0.4%, which is averaged out in the structure that is given."]}, "run_times": {"relaxation_and_ground_state": ["The learned potential PET-OMat, first guess at the structure, which DFT may not use (8 atoms): 11 s on 4 vCPUs (AMD EPYC).", "r²SCAN single point, 8 runs: from 8 s (8 atoms, 243 k-points, light settings) to 32 s (8 atoms, 800 k-points, spin-polarised) on 4 vCPUs (AMD EPYC), summing to 2.2 min.", "r²SCAN single point, 5 runs (spin-polarised): from 9 s (16 atoms, 128 k-points, light settings) to 58 s (16 atoms, 400 k-points) on 16 vCPUs (AMD EPYC), summing to 2.4 min.", "r²SCAN relaxation, 3 runs (spin-polarised): from 12 s (8 atoms, 256 k-points, 5 steps) to 93 s (16 atoms, 400 k-points, 5 steps) on 16 vCPUs (AMD EPYC), summing to 2.5 min.", "r²SCAN single point with band energies (16 atoms, 400 k-points, bands at 270 k-points, spin-polarised): 85 s on 16 vCPUs (AMD EPYC).", "r²SCAN single point with density of states (16 atoms, 100 k-points, 800-point k-mesh for the density of states, spin-polarised): 60 s on 16 vCPUs (AMD EPYC).", "r²SCAN+SOC single point with density of states (16 atoms, 100 k-points, 800-point k-mesh for the density of states): 2.3 min on 16 vCPUs (AMD EPYC).", "Together these used 2.7 vCPU-hours."]}}